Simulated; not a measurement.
{"formula": "LaSmNI2Br", "space_group": "C2/m", "property": "effective masses", "method": {"name": "r²SCAN+rVV10 without spin–orbit coupling or phonons, as the bare bands' conductivity masses, averaged over each edge's carriers at 300 K", "program": "Our DFT code and BoltzTraP2 26.3.1", "known_error": "We have no test with 4f electrons in the core, and in our tests against HSE06 with spin–orbit coupling, r²SCAN's mean masses were 8% off for the electrons of 12 semiconductors and 13% off for the holes of nine, which were mostly too light."}, "notes": ["A carrier's mass is the harmonic mean over directions.", "The distance to the next band is the least at one k-point, among the states within 0.1 eV of the edge.", "Spin–orbit coupling on its heavy atoms can change the masses markedly.", "Real 4f levels, which are left out, can lie within the gap, and then take the place of a band edge.", "Values are capped at 50 mₑ. A heavier mass is only rough, and the interpolation's noise can make it far too light.", "Coordinates of k are in the reciprocal axes of the conventional cell.", "The remaining notes are on the crystal's structure and ground state.", "Sm is calculated as trivalent, with its 4f electrons held in the core, so their moment and levels are left out. Its PAW file is pslibrary's, regenerated with an added f projector that was set by agreement with VASP.", "Sm's empty 4f level may really lie below the conduction band, and narrow the gap.", "The gap of a halide in r²SCAN+rVV10 is typically 25 to 35% too narrow, by our tests.", "With spin–orbit coupling a gap in r²SCAN+rVV10 is usually too narrow, so it needn't be nearer the real one than the gap without.", "The ground state's values with spin–orbit coupling are our DFT code's without it, plus the changes that VASP finds in r²SCAN, since our DFT code can't add it with our PAW files that hold 4f electrons in the core."], "caution": "Some of these results are doubtful; see the notes after them.", "values": {"electron_mass_mₑ": 1.2, "electron_masses_by_direction_mₑ": {"along b": 0.82, "at 11° from a": 1.2, "at 11° from the normal to the ab plane": 2.2}, "electron_mass_within_layers_mₑ": 1.2, "electron_density_of_states_mass_mₑ": 1.1, "effective_density_of_conduction_states_at_300_K_per_cm3": 3.1e+19, "conduction_bottom_at": "zone-boundary point k = (1, 0, 0)", "distance_to_the_next_conduction_band_eV": 1.29, "hole_mass_mₑ": 2.3, "hole_masses_by_direction_mₑ": {"along b": 0.83, "at 3° from c": 11, "at 3° from the normal to the bc plane": "over 50"}, "hole_mass_within_layers_mₑ": 1.6, "hole_density_of_states_mass_mₑ": 5.5, "effective_density_of_valence_states_at_300_K_per_cm3": 3.2e+20, "valence_top_at": "zone-boundary point k = (0.5, 0.5, 0)", "distance_to_the_next_valence_band_eV": 0.12}, "structure": {"cell": {"a": 17.685, "b": 4.114, "c": 11.612, "beta": 119.28}, "sites": [["La", "4i", 0.1289, 0, 0.2779], ["Sm", "4i", 0.4193, 0, 0.0425], ["N", "4i", 0.4318, 0, 0.8527], ["I", "4i", 0.0604, 0, 0.7367], ["I", "4i", 0.3432, 0, 0.4764], ["Br", "4i", 0.2141, 0, 0.1037]], "relaxed_in": "r²SCAN+rVV10", "starting_structure": "a calculated one from the Open Quantum Materials Database"}, "ground_state": {"method": "r²SCAN+rVV10", "program": "our DFT code", "energy_above_hull_meV_per_atom": 17, "magnetic_order_without_4f_moments": "none"}, "notes_on_the_results": {"notes": ["Holes, whose edge lies at the zone-boundary point k = (0.5, 0.5, 0): 0.83 mₑ along b, 11.1 at 3° from c and 120 at 3° from the normal to the bc plane, with a harmonic mean of 2.29. Within the layers the mass runs from 0.83 mₑ along b to 23.2 at 17° from the normal to the ab plane, with a harmonic mean of 1.60. Their density-of-states mass, with all bands and valleys, is 5.48 mₑ. At the edge's own wavevector, the next band lies 0.38 eV lower. Among the states within 0.1 eV of the edge, that vertical distance falls to about 0.12 eV.", "HSE06 puts the valence top at zone-boundary point k = (0, 0, 0.5), so the holes' masses may differ from these.", "The remaining notes are on the crystal's structure and ground state.", "The ground state's band edges weren't searched for again with spin–orbit coupling, so its gap with that may be too wide."]}, "run_times": {"this_property": ["Our DFT code, r²SCAN+rVV10 single point with band energies, 5 runs (12 atoms, 36 k-points): from 12 s (bands at 50 k-points) to 36 s (bands at 289 k-points) on 16 vCPUs (Intel Xeon), summing to 2.1 min.", "Our DFT code, r²SCAN+rVV10 single point with band energies, 2 runs (12 atoms, 36 k-points): 19 s (bands at 1 k-point) and 24 s (bands at 5 k-points) on 4 vCPUs (Intel Xeon).", "BoltzTraP2, band interpolation and Boltzmann transport (12 atoms, 6 bands, 568 irreducible k-points): 22 s on 4 vCPUs (AMD EPYC).", "Together these used 38 vCPU-minutes."]}}